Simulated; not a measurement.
{"formula": "Mo4P3", "space_group": "Pnma", "property": "Bader charges", "method": {"name": "r²SCAN, with Bader's analysis of the density", "program": "our DFT code", "known_error": "In our tests on over 100 crystals, our DFT code's and VASP's mean charges of an element differed by 0.01 e in the median, and by about 0.3 e at most, in perchlorates, where our DFT code's match a calculation with all the electrons."}, "notes": ["Sites are numbered by element in the order of the structure's list, and are given only where an element's atoms differ by 0.05 e or more.", "A Bader charge is not an oxidation state: in a salt it's usually smaller, and in an alloy it also counts how the atoms share the space.", "Our own script averages the atoms' charges, and gives any maximum of the density on a bond between two like atoms of a non-metal or metalloid to those atoms.", "Electrons between the atoms, as in an electride, count as an atom's unless the density has a maximum there."], "structure": {"cell": {"a": 12.444, "b": 3.169, "c": 20.389}, "sites": [["Mo", "4c", 0.0086, 0.25, 0.1721], ["Mo", "4c", 0.0951, 0.25, 0.5338], ["Mo", "4c", 0.1198, 0.25, 0.3107], ["Mo", "4c", 0.1961, 0.25, 0.7728], ["Mo", "4c", 0.2981, 0.25, 0.6134], ["Mo", "4c", 0.2976, 0.25, 0.9152], ["Mo", "4c", 0.3841, 0.25, 0.1464], ["Mo", "4c", 0.401, 0.25, 0.4725], ["P", "4c", 0.0175, 0.25, 0.7253], ["P", "4c", 0.0415, 0.25, 0.4196], ["P", "4c", 0.1988, 0.25, 0.2046], ["P", "4c", 0.2462, 0.25, 0.0275], ["P", "4c", 0.32, 0.25, 0.3628], ["P", "4c", 0.4824, 0.25, 0.581]], "relaxed_in": "r²SCAN", "starting_structure": "a measured one from the Crystallography Open Database"}, "values": {"mean_charges_e": {"Mo": 0.72, "P": -0.97}, "charges_of_unlike_sites_e": {"Mo1": 0.82, "Mo2": 0.69, "Mo3": 0.71, "Mo4": 0.72, "Mo5": 0.69, "Mo6": 0.7, "Mo7": 0.65, "Mo8": 0.82, "P1": -0.97, "P2": -0.97, "P3": -1.02, "P4": -1.0, "P5": -0.97, "P6": -0.85}, "mean_basin_volumes_Å3": {"Mo": 13.7, "P": 15.2}}, "ground_state": {"method": "r²SCAN", "program": "our DFT code", "energy_above_hull_meV_per_atom": 23, "magnetic_order": "none"}, "run_times": {"this_property": ["Our DFT code, r²SCAN single point with Bader charges (56 atoms, 120 k-points): 1.7 min on 16 vCPUs (AMD EPYC)."]}}